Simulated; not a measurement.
{"formula": "Sc4SbSe2", "space_group": "Cmcm", "property": "vacancy", "of": {"defect": "Sc vacancy", "site": ["Sc", "4a", 0, 0, 0], "charge": 0}, "method": {"name": "r²SCAN supercell, relaxed in a fixed cell", "program": "dft", "known_error": "In 25 pure metals the vacancy's energy was 0.3 eV from the measured one on average and up to 1.1 eV off; no alloy or metallic compound was checked, and of magnetic compounds only two oxides, whose O vacancies were 0.3 and 0.9 eV too high."}, "notes": ["It is in a supercell of 70 atoms that repeats every 11.6 Å.", "In the compound the chemical potential of Sc is at most its element's, and wherever it is lower, the vacancy costs less by as much.", "An element's sites are numbered in the order in which the structure lists them.", "The values leave out spin–orbit coupling."], "caution": "Some of these results are doubtful; see the notes after them.", "values": {"formation_energy_with_its_atom_put_in_its_element_eV": 0.79, "the_same_with_no_atom_moved_eV": 0.94, "element_as": "hcp Sc (space group P6_3/mmc, ferromagnetic in r²SCAN, unlike the real metal; the moments lower that metal by about 40 meV per Sc atom)", "change_of_net_moment_muB": 0.0}, "structure": {"cell": {"a": 3.904, "b": 12.578, "c": 12.69}, "sites": [["Sc", "4a", 0, 0, 0], ["Sc", "4c", 0, 0.4341, 0.25], ["Sc", "8f", 0, 0.2675, 0.6245], ["Sb", "4c", 0, 0.1036, 0.25], ["Se", "8f", 0, 0.3645, 0.058]], "relaxed_in": "r²SCAN", "starting_structure": "a calculated one from the Alexandria database"}, "ground_state": {"method": "r²SCAN", "program": "dft", "energy_above_hull_meV_per_atom": 65, "magnetic_order": "none"}, "notes_on_the_results": {"notes": ["Another defect let the crystal relax to a form that is 6 meV per atom lower, so the crystal may be unstable, though in a metal so small a gain may come from the sampling of k-points.", "Of the sites that DFT relaxed, the cheapest is Sc1.", "Relaxing moves the nearest atoms: 4 Se by 0.06 Å inwards.", "A learned potential (PET-OMat) gave DFT its first guesses. It finds the crystal itself ready to distort, which may be its own error, so it didn't look for other minima, and one may be lower. Also relaxed: Sc3, 0.04 eV higher (its largest move is Sc's 0.51 Å and its shortest new contact is Sb–Sc at 2.98 Å); Sc2, 0.53 eV higher (its largest move is Sc's 0.31 Å). Part of that comparison is only on the relaxation's coarser k-points."]}, "run_times": {"this_property": ["The learned potential PET-OMat, relaxations of a supercell with a vacancy (69 atoms, 3 defect positions): 58 s on 16 vCPUs (AMD EPYC).", "r²SCAN relaxation in a fixed cell, 8 runs (16 k-points): from 50 s (70 atoms, 4 steps) to 5.5 min (69 atoms, 7 steps) on 16 vCPUs, summing to 19 min.", "r²SCAN single point, 15 runs (69 atoms): from 18 s (16 k-points) to 16 min (90 k-points) on 16 vCPUs, summing to 65 min.", "r²SCAN single point, 2 runs (14 atoms): 11 s (80 k-points) and 41 s (450 k-points) on 4 vCPUs (Intel Xeon 6975P-C).", "Together these used 23 vCPU-hours.", "Its runs, timed or not, include those on the perfect crystal, but not any shared ones behind its element's energy."]}}